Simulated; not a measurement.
{"formula": "KCl5", "space_group": "Cm", "property": "spin–orbit splittings at the band edges", "method": {"name": "r²SCAN with spin–orbit coupling", "program": "dft", "known_error": "In our tests on 11 semiconductors with no atom heavier than tellurium, r²SCAN's split-off energies were typically 5% under the measured ones (in Carrier and Wei, arXiv:cond-mat/0403409), while its gaps are usually too narrow, and its spin splittings have had only one test against measurement (Sakano et al., arXiv:1205.3005)."}, "notes": ["The bands, and so the gap, were made self-consistent with spin–orbit coupling, with no atom moved.", "Coordinates of k are in the reciprocal axes of the conventional cell.", "The remaining notes are on the crystal's structure and ground state.", "DFT overbinds the Cl₃⁻ ion. In our test of the free ion, Cl⁻ and Cl₂ bind by 1.07 eV in CCSD(T), but by 1.50 in r²SCAN and 1.29 in HSE06. So a crystal that holds it can seem more stable than it is, by about that difference for each ion. In our tests on three salts of Br₃⁻ and I₃⁻, which are measured from the solid halogens, r²SCAN and HSE06 differed by under 0.1 eV, against 0.6 to 0.7 for those of F₃⁻.", "The gap of a halide in r²SCAN+rVV10 is typically 25 to 35% too narrow, by our tests."], "caution": "The crystal's structure or ground state is in some doubt; see the notes after the results.", "structure": {"cell": {"a": 7.763, "b": 5.886, "c": 8.491, "beta": 115.38}, "sites": [["K", "2a", 0, 0, 0], ["Cl", "2a", 0.0315, 0, 0.6319], ["Cl", "2a", 0.2644, 0, 0.4106], ["Cl", "2a", 0.3169, 0, 0.8363], ["Cl", "2a", 0.4478, 0, 0.2966], ["Cl", "2a", 0.6471, 0, 0.0789]], "relaxed_in": "r²SCAN+rVV10", "starting_structure": "a calculated one from the Alexandria database"}, "values": {"r²SCAN_gap_without_the_coupling_eV": 2.55, "r²SCAN_gap_with_the_coupling_eV": 2.54, "valence_top_at": "zone-boundary point k = (1, 0, −0.5)", "conduction_bottom_at": "near k = (0.05, 0, 0.45)", "valence_spin_splitting_meV": 0, "valence_spin_splitting_coefficient_α_eV_Å": "under 0.05", "conduction_spin_splitting_meV": 1, "conduction_spin_splitting_coefficient_α_eV_Å": "under 0.05"}, "ground_state": {"method": "r²SCAN+rVV10", "program": "dft", "energy_above_hull_meV_per_atom": 36, "magnetic_order": "none"}, "notes_on_the_results": {"notes": ["Without the coupling, neither edge is a threefold level that lies clear of the other bands, so no split-off energy is given.", "Spins at the valence edge: the band's two branches lie within 1 meV of each other. Near the zone-boundary point k = (1, 0, −0.5) they have no splitting that is linear in k, or one with a coefficient under 0.05 eV Å. The fit gives about 0.027, which is too small to be resolved here.", "Spins at the conduction edge: the band's two branches lie within 1 meV of each other. Near the zone-boundary point k = (0, 0, 0.5) they have no splitting that is linear in k, or one with a coefficient under 0.05 eV Å. The fit gives about 0.007, which is too small to be resolved here.", "The remaining notes are on the crystal's structure and ground state.", "The crystal's relaxation moved far from the starting structure."]}, "run_times": {"this_property": ["r²SCAN single point, 2 runs (6 atoms): 7 s (63 k-points) and 16 s (288 k-points) on 4 vCPUs (AMD EPYC).", "r²SCAN single point with band energies, 3 runs (6 atoms, 63 k-points): from 8 s (bands at 15 k-points) to 15 s (bands at 108 k-points) on 4 vCPUs (AMD EPYC), summing to 34 s.", "r²SCAN+SOC single point with band energies (6 atoms, 63 k-points, with a search for the band edges over many further k-points): 18 s on 16 vCPUs (Intel Xeon).", "Together these used 8.6 vCPU-minutes."]}}